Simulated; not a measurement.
{"formula": "K3InPu2S6", "space_group": "C2/m", "property": "magnetic ground state among collinear orders", "method": {"name": "r²SCAN+rVV10", "program": "dft", "known_error": "On compounds of Ce, Yb and the actinides in our tests, it told rightly whether a magnet has a net moment or is an antiferromagnet in 29 of 41, and gave moments to 30 of 43 that have no magnetic order."}, "notes": ["The moments are spins alone, and a site's is that within a sphere whose radius is about 0.4 of its atom's shortest bond.", "A label such as S1 counts that element's sites, in the structure's order.", "The values with spin–orbit coupling rest on a further run, with no atom moved and the spins started along c. All the others leave it out. A small change in an actinide's spin doesn't show that the coupling matters little.", "A partly filled 5f shell has several states in r²SCAN, and a calculation can end in one that is up to 0.1 eV per atom above the lowest, with another gap and another ranking of the magnetic orders.", "The moments on plutonium are the spins alone, without the orbital moment, which opposes the spin and is usually as large or larger. The real moments on plutonium, and their order, may be quite different, or they may vanish. With five 5f electrons plutonium's real moment is about 1 μB at most, and with six it is zero, so a larger spin here doesn't mean a larger real moment.", "r²SCAN puts the filled 5f levels of plutonium too high and the empty ones too low, so the real gap may be much wider than r²SCAN's.", "With spin–orbit coupling a gap in r²SCAN+rVV10 is usually too narrow, so it needn't be nearer the real one than the gap without."], "caution": "Some of these results are doubtful; see the notes after them.", "structure": {"cell": {"a": 7.032, "b": 12.188, "c": 7.625, "beta": 107.97}, "sites": [["K", "2a", 0, 0, 0], ["K", "4g", 0, 0.3321, 0], ["In", "2d", 0, 0.5, 0.5], ["Pu", "4h", 0, 0.1664, 0.5], ["S", "4i", 0.2473, 0, 0.7043], ["S", "8j", 0.2281, 0.3396, 0.7039]], "relaxed_in": "r²SCAN+rVV10", "starting_structure": "a calculated one from the Alexandria database"}, "values": {"magnetic_order": "antiferromagnetic", "kind_of_order_is_decided_in_this_method": true, "net_moment_μB_per_formula_unit": 0.0, "site_moments_μB": {"Pu": [4.73, -4.73], "S1": [0.05, -0.05, 0.0], "S2": [0.05, -0.05, 0.0]}, "with_spin_orbit": {"sizes_of_spin_moments_μB": {"Pu": 4.56}}, "without_it_on_the_same_k_points": {"sizes_of_spin_moments_μB": {"Pu": 4.73}}, "list_of_orders": [{"order": "spins opposed in none of the Pu–Pu pairs at 4.06 Å, none at 7.00 Å and all at 7.62 Å", "energy_meV_per_magnetic_atom": -0.2}, {"order": "parallel spins", "energy_meV_per_magnetic_atom": 0}, {"order": "spins opposed in 1/3 of the Pu–Pu pairs at 4.06 Å, none at 7.00 Å and none at 7.62 Å", "energy_meV_per_magnetic_atom": 1.2}, {"order": "spins opposed in 1/3 of the Pu–Pu pairs at 4.06 Å, none at 7.00 Å and all at 7.62 Å", "energy_meV_per_magnetic_atom": 1.3}, {"order": "the ground state's order (spins opposed in 1/3 of the Pu–Pu pairs at 4.06 Å, half at 7.00 Å and 3/4 at 7.62 Å)", "energy_meV_per_magnetic_atom": 1.4}, {"order": "spins opposed in all of the Pu–Pu pairs at 4.06 Å, none at 7.00 Å and all at 7.62 Å", "energy_meV_per_magnetic_atom": 10.2}]}, "ground_state": {"method": "r²SCAN+rVV10", "program": "dft", "energy_above_hull_meV_per_atom": 34}, "notes_on_the_results": {"notes": ["By their coarse meshes of k-points, the list's energies can be several meV off.", "Spins are opposed in 1/3 of the Pu–Pu pairs at 4.06 Å.", "This is the lowest state found from 11 collinear starts. The list's distances and energies, per Pu, are from rougher runs with fewer k-points, on the structure relaxed from parallel spins. With the two compared states relaxed and with the full k-points, this state lies 2.8 meV per Pu below parallel spins. The order that is lowest in the list ends 2.8 meV per Pu above this one. The list leaves out further states, from +6.7 up.", "In its magnetic order, a distortion shifts atoms by up to 0.02 Å, which is averaged out in the structure that is given.", "The ground state's band edges weren't searched for again with spin–orbit coupling, so its gap with that may be too wide."]}}